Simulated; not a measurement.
{"formula": "BiSc(BO3)2", "space_group": "R-3", "property": "point defect", "of": {"defect": "Mg on Sc's site"}, "method": {"name": "HSE06 supercell at one k-point, with the atoms held where r²SCAN left them after a search in PBEsol, and corrected for its size", "program": "VASP 6.6.1, with our DFT code for the band gap and the permittivities, and pydefect 0.10.1 for the correction"}, "notes": ["Charges from +1 to −1 were calculated, in a supercell of 80 atoms whose images lie 9.9 Å apart. There, at one mean-value k-point, away from Γ, VASP relaxed eight defect structures with PBEsol, and then, with r²SCAN, the best at each charge that the defect held. A relaxation stops, often at its first step in the second functional, once it is predicted to gain under 4 meV more in the first or 8 meV in the second, and that gain is counted. One that runs out of steps may have up to 50 meV left. The size correction (after Kumagai and Oba) uses a static permittivity of 19 to 22 by axis.", "The remaining notes are on the crystal's structure and ground state.", "With spin–orbit coupling a gap in r²SCAN is usually too narrow, so it needn't be nearer the real one than the gap without."], "caution": "Some of these results are doubtful; see the notes after them.", "structure": {"cell": {"a": 4.949, "c": 16.133}, "sites": [["Bi", "3a", 0, 0, 0], ["Sc", "3b", 0, 0, 0.5], ["B", "6c", 0, 0, 0.2438], ["O", "18f", 0.0341, 0.2937, 0.2448]], "relaxed_in": "r²SCAN", "starting_structure": "a calculated one, made by putting other elements into a structure from the Materials Project or the Crystallography Open Database and relaxing it with the learned potential PET-OMat"}, "values": {"stable_charges": null, "transition_levels": null}, "ground_state": {"method": "r²SCAN", "program": "our DFT code", "energy_above_hull_meV_per_atom": 0, "magnetic_order": "none"}, "notes_on_the_results": {"notes": ["VASP then ran HSE06 on two of the defect's structures and on the perfect cell, with the atoms held. Those are the states that were stable in r²SCAN or might become so, and the hybrid hasn't tested any other charge. The valence-band top is the perfect cell's highest level, moved by r²SCAN's step from its k-point to the true top, and the gap of 5.1 eV is HSE06's by our DFT code. These values leave out spin–orbit coupling, which narrows the ground state's gap by 0.79 eV.", "Its levels in HSE06 aren't settled, since not every run finished soundly.", "Counting from the valence-band top, the study from r²SCAN's energies, in the same gap, has (0/−1) not settled.", "These further numbers aren't settled. HSE06 has only a state at a charge of −1, and so no level.", "The remaining notes are on the crystal's structure and ground state.", "Without spin–orbit coupling, a wide gap in r²SCAN of an oxide of Bi is typically within about 10% of the measured edge of absorption."], "on_the_method": {"known_error": "Only two deep acceptors' levels were checked, which were 0.06 and 0.13 eV deeper than measured."}}, "run_times": {"this_property": ["Our DFT code, r²SCAN single point (10 atoms, 98 k-points): 6 s on 4 vCPUs (AMD EPYC).", "Our DFT code, HSE06 single point with band energies (10 atoms, 4×4×4 k-mesh, bands at 2 k-points): 20 s on 16 vCPUs (AMD EPYC).", "Our DFT code, r²SCAN single point with band energies (10 atoms, 196 k-points, bands at 4 k-points): 7 s on 4 vCPUs (AMD EPYC).", "Our DFT code, r²SCAN DFPT Γ-point phonons, permittivity and Born charges with their ground state (10 atoms, 98 k-points, further k-points of its own for the field's response): 19 s on 16 vCPUs (AMD EPYC).", "pydefect, finite-size charge corrections, 12 runs: 2 to 4 s each on 4 vCPUs, summing to 32 s.", "Its runs, timed or not, include those on the perfect crystal, and the semilocal search for the defect's structures."]}}